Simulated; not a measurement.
{"formula": "CsLaTiS4", "space_group": "P2_1/m", "property": "Bader charges", "method": {"name": "r²SCAN+rVV10, with Bader's analysis of the density", "program": "our DFT code", "known_error": "In our tests on over 100 crystals, our DFT code's and VASP's mean charges of an element differed by 0.01 e in the median, and by about 0.3 e at most, in perchlorates, where our DFT code's match a calculation with all the electrons."}, "notes": ["A Bader charge is not an oxidation state: in a salt it's usually smaller, and in an alloy it also counts how the atoms share the space.", "Our own script averages the atoms' charges, and gives any maximum of the density on a bond between two like atoms of a non-metal or metalloid to those atoms.", "The remaining notes are on the crystal's structure and ground state.", "The gap in r²SCAN+rVV10 is typically 20 to 30% too narrow, by our tests."], "values": {"mean_charges_e": {"Cs": 0.83, "La": 1.95, "Ti": 1.77, "S": -1.14}, "mean_basin_volumes_Å3": {"Cs": 39.1, "La": 21.4, "Ti": 9.8, "S": 33.7}}, "structure": {"cell": {"a": 6.813, "b": 6.76, "c": 9.457, "beta": 108.88}, "sites": [["Cs", "2e", 0.2232, 0.25, 0.4372], ["La", "2e", 0.2716, 0.25, 0.9521], ["Ti", "2e", 0.7121, 0.25, 0.8255], ["S", "2e", 0.915, 0.25, 0.0637], ["S", "2e", 0.9146, 0.25, 0.6803], ["S", "4f", 0.5107, 0.0058, 0.2064]], "relaxed_in": "r²SCAN+rVV10", "starting_structure": "a calculated one from the Alexandria database"}, "ground_state": {"method": "r²SCAN+rVV10", "program": "our DFT code", "energy_above_hull_meV_per_atom": 9, "magnetic_order": "none"}, "run_times": {"this_property": ["Our DFT code, r²SCAN+rVV10 single point with Bader charges (14 atoms, 96 k-points): 18 s on 16 vCPUs (Intel Xeon)."]}}